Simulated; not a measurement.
{"formula": "KZnP", "space_group": "P6_3/mmc", "property": "barrier to an ion's migration", "of": {"ion": "P", "charge": -3, "mechanism": "vacancy", "path": "the easiest"}, "method": {"name": "r²SCAN in a supercell, on paths from nudged elastic bands in the learned potential PET-MAD", "program": "The DFT code, with UPET 0.3.1 and ASE 3.30 for the paths", "known_error": ""}, "notes": ["The barrier is the least energy, above the lowest form of one isolated vacancy, at which the hops that were found join into an endless path. The energy to make the vacancy, its binding to other defects, and zero-point motion are left out.", "The potential's own figures come from structures that the learned potential PET-MAD relaxed and DFT didn't. The potential was trained on r²SCAN, and has no notion of charge.", "The search follows a limited number of forms and hops, and can miss a lower path.", "Fixed settings of the search for hops, unless a run says otherwise: BFGS relaxes the defect's forms to 0.015 eV/Å or for 150 steps, whichever comes first. Each hop is first relaxed halfway along, in up to 5 of the roomiest ways past the atoms in between. Only hops that may bear on a barrier, and a few more, get a band, by one of those ways. Another way gets one only if its middle lies below that band's top, so a lower way can be missed. A band starts with 5 to 9 images between its ends, and has springs of 1 eV/Å² and the improved tangent. FIRE moves it to 0.3 eV/Å or for 25 steps, and then, with its top image climbing and looser limits for the others, to 0.04 eV/Å or for 80 steps. A band that passes a resting place is split there. A top image that hasn't settled is then moved on its own, by BFGS. A hop is given up if its ends relax to other places, if over 0.12 eV/Å is left on its top image, or if an atom jumps over 2.2 Å between images. In a larger cell BFGS relaxes each form and saddle to 0.01 eV/Å or for 110 steps, with a saddle kept from moving along its unstable mode, or along its band if none is found. It counts as lost there if its fastest atom's distance to one of its 4 nearest neighbours changes by over 0.3 Å. Any band still running 120 minutes into the search is stopped, and so is any relaxation at 180 minutes.", "Fixed settings of the denser bands in PET-MAD: up to 12 hops that still have no saddle, and may decide the easiest path or the barrier that was asked for, get such bands from two starts, and keep the lower. Those have 7 to 35 images between their ends, whatever number the run has set, and springs of 5 eV/Å². FIRE moves them whole for up to 250 steps, and only then do their top images climb, by BFGS. They are given up 220 minutes into the search, and in this potential the search's other two limits on time are 180 minutes longer than usual.", "Fixed settings of DFT's correction of a hop: it takes up to 10 quasi-Newton steps, which start from the potential's force constants and move no atom over 0.2 Å. They end once the next is predicted to change the energy by under 0.02 eV, or 0.06 after the last that is allowed, and that change is added. A saddle whose first forces reach 0.15 eV/Å (rms) is also tested by a step off it, if any step is left.", "The remaining notes are on the crystal's structure and ground state.", "The gap in r²SCAN is typically 20 to 30% too narrow, by our tests."], "caution": "Some of these results are doubtful; see the notes after them.", "structure": {"cell": {"a": 4.061, "c": 10.148}, "sites": [["K", "2a", 0, 0, 0], ["Zn", "2c", "1/3", "2/3", 0.25], ["P", "2d", "1/3", "2/3", 0.75]], "relaxed_in": "r²SCAN", "starting_structure": "a measured one from the Crystallography Open Database"}, "values": {"barrier_eV": 1.83, "path_crosses_the_crystal": "in the ab plane", "hops_calculated_in_DFT": [{"between": "two P sites", "length_Å": 4.06, "direction": "along a", "saddle_above_the_lowest_form_eV": 1.83}], "neighbours_of_the_moving_ion": {"at_the_limiting_saddle": "2 Zn at 2.17 to 2.34 Å, 1 more Zn at 3.02 Å and 2 K at 3.03 Å", "nearest_other_atom_there": "P at 3.29 Å", "nearest_Zn_there_had_they_not_moved": "1.79 to 2.40 Å", "nearest_Zn_when_it_is_on_its_lattice_site": "3 at 2.34 Å"}, "by_the_learned_potential_alone": {"barrier_without_size_correction_eV": 2.38, "energies_along_the_limiting_hop_without_size_correction_eV": [0.0, 0.23, 1.79, 2.38, 2.37, 2.38, 1.68, 0.22, 0.0], "limiting_hop_bows_by_Å": 0.6}}, "ground_state": {"method": "r²SCAN", "program": "dft", "energy_above_hull_meV_per_atom": 0, "magnetic_order": "none"}, "notes_on_the_results": {"notes": ["The supercell has 54 atoms and repeats every 12.2 Å, with the crystal's lattice held. The vacancy is made by removing P³⁻, against a uniform background charge, so no polaron goes with it. A real vacancy may take a lower charge than that.", "The barrier isn't corrected for the strain between the defect and its periodic copies, which is often worth 0.1 eV. The potential's correction, from a cell of 324 atoms (21.2 Å), wasn't applied, since not every form and saddle could be followed into that cell. By a sum over point charges, the charge's interaction with its copies makes the barrier too high by about 1.6 eV divided by the static permittivity, which wasn't calculated.", "On the potential's vacancy and saddle, r²SCAN found forces of 0.29 eV/Å (rms). Relaxing them in r²SCAN moved atoms by up to 0.85 Å. That took 5 steps for the vacancy and 7 steps for the saddle.", "Of 2 candidate hops, the potential has a finished band for each. With no correction for the cell's size, it has the limiting hop's top at 2.38 eV. The lowest hop that this calculation left to the potential is one of 5.59 Å, with its top at 4.25 eV.", "Joining hops into one network in all three directions takes 3.15 eV, by a calculation that rests partly on structures which only the potential relaxed.", "In the supercell the potential has 2.38 eV for the saddle that limits its own easiest path, and on the same structures, with no atom moved, a second potential, PET-OMat, has 2.08 eV."]}, "run_times": {"this_property": ["The learned potential PET-MAD, relaxations and nudged elastic bands for a vacancy's hops, then single points of the smaller cell in PET-OMat (53 atoms, at least 2 paths, minima and saddles relaxed again with 323 atoms): 97 s on 16 vCPUs (Intel Xeon).", "The learned potential PET-MAD, finite-difference Hessian to precondition DFT's steps, 2 runs (53 atoms): 45 to 54 s each on 4 vCPUs (AMD EPYC).", "r²SCAN single point, 15 runs (53 atoms, 1 k-point, charged cell): 21 to 39 s each on 4 vCPUs (Intel Xeon), summing to 7.2 min.", "Together these used 61 vCPU-minutes."]}}